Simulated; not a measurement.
{"formula": "Sr3YMg4", "space_group": "P4/mmm", "property": "plasma frequency and Fermi velocity", "method": {"name": "r²SCAN", "program": "The DFT code and BoltzTraP2 26.3.1", "known_error": "In our tests on 28 metals, its plasma frequencies missed the measured ones by 13% in the median and were mostly too high, most of all in the magnets Fe and FeSn, at 1.7 and 2.6 times the measured."}, "notes": ["BoltzTraP2 interpolated the bands from 507 irreducible k-points. The sums over the Fermi surface are at 300 K, without spin–orbit coupling. The plasma frequency is Drude's, unscreened. All electrons are taken to have one mean free path λ, which isn't calculated. Correlations that make electrons heavier are left out.", "These are the figures of the magnetic order that is given, and can change much with that order."], "caution": "The crystal's structure or ground state is in some doubt; see the notes after the results.", "values": {"plasma_frequency_eV": 3.44, "rms_fermi_velocity_1e5_m_per_s": 4.35, "resistivity_times_mean_free_path_1e-16_ohm_m2": 19.5, "lowest_plasma_frequency_eV": 2.86, "highest_plasma_frequency_eV": 3.69, "resistivity_times_mean_free_path_along_best_axis_1e-16_ohm_m2": 17.6, "resistivity_times_mean_free_path_along_worst_axis_1e-16_ohm_m2": 25.0, "spin_polarisation_of_current_percent": -11}, "structure": {"cell": {"a": 4.054, "c": 16.708}, "sites": [["Sr", "1a", 0, 0, 0], ["Sr", "2g", 0, 0, 0.2632], ["Y", "1b", 0, 0, 0.5], ["Mg", "2h", 0.5, 0.5, 0.1298], ["Mg", "2h", 0.5, 0.5, 0.3978]], "relaxed_in": "r²SCAN", "starting_structure": "a calculated one from the Alexandria database"}, "ground_state": {"method": "r²SCAN", "program": "dft", "energy_above_hull_meV_per_atom": 41, "magnetic_order": "ferromagnetic", "kind_of_order_is_decided_in_this_method": false}, "notes_on_the_results": {"notes": ["The plasma frequency is 3.69 eV in the ab plane and 2.86 along c, with a root mean square of 3.44.", "The resistivity times λ is 17.6 × 10⁻¹⁶ Ω m² in the ab plane and 25.0 along c, with a harmonic mean of 19.5.", "The mean plasma frequency is 2.30 eV for the majority spin and 2.56 eV for the minority spin, which add in squares. In these sums the two spins have 0.38 and 0.44 states per eV and atom, with root-mean-square velocities of 4.26 and 4.43 × 10⁵ m/s. With one relaxation time, the current's spin polarisation is 11%, in favour of the minority spin.", "The remaining notes are on the crystal's structure and ground state.", "The magnetic order is undecided, since a rougher run with opposed spins, which are slight within the atomic spheres, ended near or below parallel spins and wasn't followed up. DFT often gives a metal weak moments that the real one lacks, so this one's may not be real."]}, "run_times": {"this_property": ["r²SCAN single point with band energies, 7 runs (8 atoms, 324 k-points, spin-polarised): from 13 s (bands at 40 k-points) to 23 s (bands at 320 k-points) on 16 vCPUs (AMD EPYC), summing to 2.2 min.", "BoltzTraP2, band interpolation and Boltzmann transport, 4 runs (8 atoms, 16 bands): from 5 s (40 irreducible k-points) to 10 s (507 irreducible k-points) on 4 vCPUs (AMD EPYC), summing to 28 s.", "Together these used 37 vCPU-minutes."]}}